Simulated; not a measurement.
{"formula": "CsAg2VO4", "space_group": "I-42m", "property": "effective masses", "method": {"name": "r²SCAN without spin–orbit coupling or phonons, as the bare bands' conductivity masses, averaged over each edge's carriers at 300 K", "program": "The DFT code and BoltzTraP2 26.3.1", "known_error": "In our tests against HSE06 with spin–orbit coupling, r²SCAN's mean masses were 8% off for the electrons of 12 semiconductors and 13% off for the holes of nine, which were mostly too light."}, "notes": ["A carrier's mass is the harmonic mean over directions.", "The distance to the next band is the least at one k-point, among the states within 0.1 eV of the edge.", "Coordinates of k are in the reciprocal axes of the conventional cell.", "The remaining notes are on the crystal's structure and ground state.", "r²SCAN puts Cu's and Ag's filled d levels too high, so such a compound's gap is typically 0.8 to 1.5 eV too narrow, and can close."], "structure": {"cell": {"a": 5.886, "c": 7.709}, "sites": [["Cs", "2a", 0, 0, 0], ["Ag", "4d", 0, 0.5, 0.25], ["V", "2b", 0, 0, 0.5], ["O", "8i", 0.1671, 0.1671, 0.3677]], "relaxed_in": "r²SCAN", "starting_structure": "a calculated one from the Alexandria database"}, "values": {"electron_mass_mₑ": 0.9, "electron_masses_by_direction_mₑ": {"in the ab plane": 0.94, "along c": 0.82}, "electron_density_of_states_mass_mₑ": 1.1, "effective_density_of_conduction_states_at_300_K_per_cm3": 2.8e+19, "conduction_bottom_at": "Γ", "distance_to_the_next_conduction_band_eV": 1.03, "hole_mass_mₑ": 1.6, "hole_masses_by_direction_mₑ": {"in the ab plane": 2.5, "along c": 0.91}, "hole_density_of_states_mass_mₑ": 1.6, "effective_density_of_valence_states_at_300_K_per_cm3": 5.3e+19, "valence_top_at": "zone-boundary point k = (0, 0, 1)", "distance_to_the_next_valence_band_eV": 0.41}, "ground_state": {"method": "r²SCAN", "program": "dft", "energy_above_hull_meV_per_atom": 36, "magnetic_order": "none"}, "run_times": {"this_property": ["r²SCAN single point with band energies, 3 runs (8 atoms, 75 k-points): from 13 s (bands at 46 k-points) to 31 s (bands at 136 k-points) on 4 vCPUs (Intel Xeon), summing to 64 s.", "r²SCAN single point with band energies, 2 runs (8 atoms, 75 k-points, bands at 320 k-points): 19 to 23 s each on 16 vCPUs (Intel Xeon).", "BoltzTraP2, band interpolation and Boltzmann transport (8 atoms, 3 bands, 333 irreducible k-points): 4 s on 4 vCPUs (AMD EPYC).", "Together these used 16 vCPU-minutes."]}}